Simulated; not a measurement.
{"what": "Decomposition of Al(Me-amd)Cl2 in the gas", "formula": "AlC4H9N2Cl2", "abbreviations": {"Me-amd": "N,N'-dimethylacetamidinate, C4H9N2"}, "about": "The first step by which one uncharged molecule falls into two, in the gas, which competes with atomic layer deposition. Routes of several steps, chains of radicals, reactions between molecules and those on surfaces weren't searched, and any of them can be far faster. The molecule is a precursor, a co-reactant or a possible by-product of a cycle that deposits a conductor, and may never have been made. Formulas show which atoms are joined, and no multiple bonds.", "method": {"program": "Our DFT code, in Gaussian basis sets, with all electrons and scalar relativity (X2C), but for the values that are marked as in plane waves.", "search": "The learned potential OrbMol-v2 searched each species' shapes, conformers and spins. It also ranked the breaking of every bond outside a ring, and the usual eliminations, in which an atom or group moves through a ring of up to six to another that then leaves. It sought the saddles of up to six with low products. DFT followed the loss of each ligand from a metal, and what the potential found likeliest of the rest. Retro-ene steps, those that break two bonds of a ring, and most within one alkyl group weren't searched.", "structures": "The lowest few forms of each low spin, and the saddles, were relaxed in PBE0-D3(BJ), which also gave the harmonic vibrations. That used x2c-TZVPPall on C and H, and the energies' basis on other atoms.", "energies": "Single points on those structures, each with a search for lower electronic states, in x2c-TZVPPall (quadruple zeta from K on) with added diffuse functions, and with no counterpoise correction. Open shells are unrestricted, and so is a singlet where that lowers it. Each species has the spin that is lowest in ωB97M-V, which is the main method, and a saddle has the molecule's. ωB97M(2) is a double hybrid, which can fail badly for a partly filled d shell.", "CCSD(T)": "On restricted Hartree–Fock orbitals, in x2c-TZVPPall, plus MP2's change on going to x2c-QZVPPall with added diffuse functions. Hf to Hg instead have cc-pwCVTZ-PP and cc-pwCVQZ-PP, with core potentials. The valence is correlated, with any shells just under it. It isn't extrapolated to a complete basis.", "ωB97M-V in PySCF": "A repeat in a second code, PySCF, on the same structures, in def2-TZVPPD, which has core potentials beyond Kr and otherwise no relativity.", "plane_waves": "Four functionals that are used on metals' surfaces are shown for comparison, and enter no rate. They are PAW single points on the same structures and spins, with 10 Å or more between periodic images, and cutoffs centred on 510 or 570 eV. RPBE has no dispersion, and optB88-vdW is close kin to rev-vdW-DF2, so their agreement shows little.", "thermal_terms": "An ideal gas of rigid rotors with unscaled harmonic vibrations, in one conformer. The entropy of modes under about 100 cm⁻¹ is damped by Grimme's formula. All the methods share these terms, and the spin–orbit shift.", "charges_and_bond_orders": "Intrinsic charges come from our DFT code's own form of intrinsic atomic orbitals, and bond orders are Wiberg–Mayer indices in similar orbitals.", "rates": "A channel with a saddle has transition-state theory's rate, with no tunnelling. One without is a rough ceiling, as no path was calculated: the equilibrium constant, times the rate at which its products would rejoin at every collision of hard spheres 5 Å across. That ceiling and kT/h cap every channel. A barrier to rejoining, a change of spin or the need to line up can make the real rate lower by powers of ten. Each is then slowed to 100 Pa of N2 by Lindemann and Hinshelwood's formula, with strong collisions and harmonic states. They're forward rates alone, and an error of 10 kJ/mol changes one 8-fold at 300 °C. The shared entropies' error can be tenfold too, and isn't in the spread."}, "check_against_measurements": "A check on 9 measured activation energies (of β-hydride elimination from alkyls of B, Al and Ga, and of the decay of SiH4, Si2H6 and GeH4) missed its marks, as only 5 gave a saddle in PBE0. With ωB97M-V added for such saddles, 9 of the same cases give one, and ωB97M-V is off by a mean of 10 kJ/mol (6.3%), and most on Si2H6, whose saddle lies under its products. Its changes between like molecules are 83% off, and too few are clear for a verdict. On 36 measured main-group bond enthalpies (nearly all to H, halogens or alkyls, and none of them to Ga or In), ωB97M-V is off by a mean of 10 kJ/mol (3.1%), and passes the marks that were set beforehand. Those had too few cases like this molecule's fastest channel to check it. Against 5 measured rates of silanes' and aluminium alkyls' eliminations at high pressure, the rates were off by a mean factor of 18.1 in ωB97M-V, 19.8 in PBE0-D3(BJ) and 86.0 in r²SCAN-D4. As free-energy barriers, in ωB97M-V, 8 differences between them of over 0.2 eV (0.68 on average) were 29% off, and 100% had the right sign. So ωB97M-V missed our pass mark (tenfold, with differences under 50% off and 85% right in sign). No transition metal's rate was checked, nor the slowing at low pressure.", "searched": {"starts_of_the_molecule": 28, "channels_ranked_by_the_learned_potential": 12, "saddles_sought": 3, "saddles_that_it_found": 3}, "doubts": ["Some of these results are doubtful; see the notes after them."], "channels": [{"reaction": "Al(Me-amd)Cl2 → Al(CH3)Cl2 + CH3NCNCH3", "how": "C moves from C to Al, in a form in which a ligand has partly or wholly let go of the metal", "products_less_the_molecule": {"enthalpy_at_298_K_kJ_per_mol": {"ωB97M-V": 282.1, "PBE0-D3(BJ)": 285.8, "r²SCAN-D4": 275.5, "ωB97M(2)": 282.0, "CCSD(T)": 284.8, "ωB97M-V in PySCF": 283.4}, "agreement": "They agree on its sign, and span 10 kJ/mol, or 4% of ωB97M-V's.", "the_same_in_plane_waves": {"rev-vdW-DF2": 260.1, "r²SCAN+rVV10": 281.2, "optB88-vdW": 259.8, "RPBE": 205.6}, "PBE0-D3(BJ)_entropy_at_298_K_and_1_bar_J_per_mol_K": 209}, "saddle": {"notes": "It's the lowest of 16 tries with the learned potential, refined in PBE0-D3(BJ). Only the potential's own saddle, which lies close by, was followed downhill to both sides. At the saddle these bonds of the molecule are already open: Al–N (3.56 Å). So it may join an isomer of the molecule to a complex of the products. The opening's own barrier wasn't calculated, which makes the rate a ceiling for this route, and another molecule's saddle may be of another kind. In ωB97M-V's enthalpy it lies below the separate products.", "over_the_molecule": {"enthalpy_at_298_K_kJ_per_mol": {"ωB97M-V": 256.6, "PBE0-D3(BJ)": 249.2, "r²SCAN-D4": 233.5, "ωB97M(2)": 257.4, "CCSD(T)": 256.5, "ωB97M-V in PySCF": 257.2}, "agreement": "They agree on its sign, and span 24 kJ/mol, or 9% of ωB97M-V's.", "the_same_in_plane_waves": {"rev-vdW-DF2": 227.6, "r²SCAN+rVV10": 235.3, "optB88-vdW": 226.6, "RPBE": 218.8}, "PBE0-D3(BJ)_entropy_at_298_K_and_1_bar_J_per_mol_K": 10}, "in_PBE0-D3(BJ)": {"imaginary_wavenumber_cm⁻¹": 407, "breaking": [{"bond": "C–C", "length_Å": 2.106, "PBE0_order": 0.35}, {"bond": "Al–N", "length_Å": 1.842, "PBE0_order": 0.51}], "forming": [{"bond": "Al–C", "length_Å": 2.063, "PBE0_order": 0.44}], "atoms_Å": "Al 0.000 0.000 0.000; C -4.319 1.517 0.135; H -4.699 0.526 0.396; H -4.081 2.057 1.054; H -5.109 2.058 -0.384; N -3.182 1.420 -0.713; C -2.053 0.995 -0.678; C -1.654 0.176 1.220; H -0.946 -0.328 1.912; H -1.917 1.101 1.729; H -2.504 -0.499 1.163; N -0.948 0.830 -1.343; C -0.866 1.279 -2.722; H -1.034 2.355 -2.792; H 0.129 1.052 -3.097; H -1.604 0.767 -3.343; Cl 0.424 -2.037 -0.355; Cl 1.599 1.136 0.778"}}, "ceiling_on_the_forward_rate_at_300_°C": {"log10_per_s_in_100_Pa_of_N2": {"ωB97M-V": -9.7, "PBE0-D3(BJ)": -9.0, "r²SCAN-D4": -7.6, "ωB97M(2)": -9.8, "CCSD(T)": -9.7}, "in_ωB97M-V": {"at_high_pressure": {"log10_per_s": -9.7, "Arrhenius_energy_kJ_per_mol": 263, "log10_of_the_prefactor_per_s": 14.3}, "log10_of_the_share_of_10_Pa_of_this_reactant_that_this_step_alone_would_split_at_equilibrium": -5.2}}}, {"reaction": "Al(Me-amd)Cl2 → Al(CH3NC(CH3)NCH2)Cl2 + H", "how": "a covalent bond breaks", "products_less_the_molecule": {"enthalpy_at_298_K_kJ_per_mol": {"ωB97M-V": 371.4, "PBE0-D3(BJ)": 354.0, "r²SCAN-D4": 347.0, "ωB97M(2)": 375.7, "CCSD(T)": 374.6, "ωB97M-V in PySCF": 372.1}, "agreement": "They agree on its sign, and span 29 kJ/mol, or 8% of ωB97M-V's.", "the_same_in_plane_waves": {"rev-vdW-DF2": 355.4, "r²SCAN+rVV10": 347.6, "optB88-vdW": 353.0, "RPBE": 335.8}, "PBE0-D3(BJ)_entropy_at_298_K_and_1_bar_J_per_mol_K": 110}, "ceiling_on_the_forward_rate_at_300_°C": {"log10_per_s_in_100_Pa_of_N2": {"ωB97M-V": -17.1, "PBE0-D3(BJ)": -15.5, "r²SCAN-D4": -14.9, "ωB97M(2)": -17.5, "CCSD(T)": -17.4}, "in_ωB97M-V": {"at_high_pressure": {"log10_per_s": -17.1, "Arrhenius_energy_kJ_per_mol": 379, "log10_of_the_prefactor_per_s": 17.4}, "log10_of_the_share_of_10_Pa_of_this_reactant_that_this_step_alone_would_split_at_equilibrium": -11.8}}}, {"reaction": "Al(Me-amd)Cl2 → AlCl2 + Me-amd", "how": "a ligand leaves the metal", "products_less_the_molecule": {"enthalpy_at_298_K_kJ_per_mol": {"ωB97M-V": 521.1, "PBE0-D3(BJ)": 498.5, "r²SCAN-D4": 489.0, "ωB97M(2)": 520.6, "CCSD(T)": 518.5, "ωB97M-V in PySCF": 521.5}, "agreement": "They agree on its sign, and span 33 kJ/mol, or 6% of ωB97M-V's.", "the_same_in_plane_waves": {"rev-vdW-DF2": 478.0, "r²SCAN+rVV10": 491.5, "optB88-vdW": 479.6, "RPBE": 435.2}, "PBE0-D3(BJ)_entropy_at_298_K_and_1_bar_J_per_mol_K": 192}, "ceiling_on_the_forward_rate_at_300_°C": {"log10_per_s_in_100_Pa_of_N2": {"ωB97M-V": -27.4, "PBE0-D3(BJ)": -25.3, "r²SCAN-D4": -24.5, "ωB97M(2)": -27.3, "CCSD(T)": -27.1}, "in_ωB97M-V": {"at_high_pressure": {"log10_per_s": -27.4, "Arrhenius_energy_kJ_per_mol": 524, "log10_of_the_prefactor_per_s": 20.4}, "log10_of_the_share_of_10_Pa_of_this_reactant_that_this_step_alone_would_split_at_equilibrium": -16.5}}}, {"reaction": "Al(Me-amd)Cl2 → Al(Me-amd)Cl + Cl", "how": "a ligand leaves the metal", "products_less_the_molecule": {"enthalpy_at_298_K_kJ_per_mol": {"ωB97M-V": 531.1, "PBE0-D3(BJ)": 507.3, "r²SCAN-D4": 509.7, "ωB97M(2)": 519.2, "CCSD(T)": 515.1, "ωB97M-V in PySCF": 531.3}, "agreement": "They agree on its sign, and span 24 kJ/mol, or 5% of ωB97M-V's.", "the_same_in_plane_waves": {"rev-vdW-DF2": 497.5, "r²SCAN+rVV10": 510.2, "optB88-vdW": 496.5, "RPBE": 473.0}, "spin–orbit_shift_within_those_kJ_per_mol (only degenerate radicals' and atoms' first-order lowering)": -3.7, "PBE0-D3(BJ)_entropy_at_298_K_and_1_bar_J_per_mol_K": 142}, "ceiling_on_the_forward_rate_at_300_°C": {"log10_per_s_in_100_Pa_of_N2": {"ωB97M-V": -31.1, "PBE0-D3(BJ)": -28.9, "r²SCAN-D4": -29.1, "ωB97M(2)": -30.0, "CCSD(T)": -29.6}, "in_ωB97M-V": {"at_high_pressure": {"log10_per_s": -31.1, "Arrhenius_energy_kJ_per_mol": 531, "log10_of_the_prefactor_per_s": 17.3}, "log10_of_the_share_of_10_Pa_of_this_reactant_that_this_step_alone_would_split_at_equilibrium": -18.4}}}], "these_channels_together": {"conditions": "10 Pa of the vapour in 100 Pa of N2. In ωB97M-V at 300 °C the fastest is Al(Me-amd)Cl2 → Al(CH3)Cl2 + CH3NCNCH3, which has only a ceiling. It's for single molecules, with no oligomer counted.", "fastest_of_them_at_300_°C": "the same in every method", "log10_of_the_ceiling_on_the_forward_rate_per_s": {"100 °C": {"ωB97M-V": -22.5, "PBE0-D3(BJ)": -21.4, "r²SCAN-D4": -19.3, "ωB97M(2)": -22.6, "CCSD(T)": -22.5}, "200 °C": {"ωB97M-V": -14.8, "PBE0-D3(BJ)": -13.9, "r²SCAN-D4": -12.2, "ωB97M(2)": -14.8, "CCSD(T)": -14.7}, "300 °C": {"ωB97M-V": -9.7, "PBE0-D3(BJ)": -9.0, "r²SCAN-D4": -7.6, "ωB97M(2)": -9.8, "CCSD(T)": -9.7}, "400 °C": {"ωB97M-V": -6.1, "PBE0-D3(BJ)": -5.6, "r²SCAN-D4": -4.3, "ωB97M(2)": -6.2, "CCSD(T)": -6.1}}, "spread_across_methods_in_powers_of_ten": {"100 °C": 3.3, "200 °C": 2.6, "300 °C": 2.2, "400 °C": 1.9}, "°C_at_which_the_ceiling_on_the_forward_rate_reaches_0.01_per_s": {"ωB97M-V": 570, "PBE0-D3(BJ)": 545, "r²SCAN-D4": 495, "ωB97M(2)": 570, "CCSD(T)": 570}, "°C_at_which_Al(Me-amd)Cl2 → Al(CH3)Cl2 + CH3NCNCH3_alone_would_split_1%_of_10_Pa_of_its_reactant_at_equilibrium": {"ωB97M-V": 490, "PBE0-D3(BJ)": 500, "r²SCAN-D4": 470, "ωB97M(2)": 490, "CCSD(T)": 500}}, "species": [{"species": "Al(Me-amd)Cl2", "spin_in_ωB97M-V": "singlet", "in_PBE0-D3(BJ)": {"ligands": [{"ligand": "Me-amd", "count": 1, "distances_Å": {"Al–N": [1.894, 1.897]}, "summed_bond_order": 0.98, "intrinsic_charge_e": -0.28}, {"ligand": "Cl", "count": 2, "distances_Å": {"Al–Cl": [2.108]}, "summed_bond_order": 0.89, "intrinsic_charge_e": -0.41}], "centre's_charge_e": {"intrinsic": 1.09, "Bader": 2.46}, "dipole_moment_D": 6.61, "highest_filled_level_eV": -6.85, "orbital_gap_eV": 6.26, "zero_point_energy_kJ_per_mol": 355.8, "entropy_at_298_K_J_per_mol_K": 460, "atoms_Å": "Al 0.000 0.000 0.000; C -2.769 -0.271 1.556; H -3.048 -1.203 2.058; H -2.390 0.408 2.317; H -3.673 0.179 1.134; N -1.748 -0.472 0.566; C -1.862 -1.263 -0.492; C -3.053 -2.083 -0.835; H -2.759 -3.126 -0.968; H -3.821 -2.023 -0.069; H -3.472 -1.742 -1.784; N -0.757 -1.226 -1.228; C -0.570 -1.985 -2.431; H -1.345 -1.777 -3.176; H 0.388 -1.719 -2.872; H -0.559 -3.064 -2.243; Cl 1.580 -0.736 1.185; Cl 0.239 1.975 -0.699"}}, {"species": "Al(Me-amd)Cl", "spin_in_ωB97M-V": "doublet", "in_PBE0-D3(BJ)": {"ligands": [{"ligand": "Me-amd", "count": 1, "distances_Å": {"Al–N": [1.921, 1.925]}, "summed_bond_order": 1.04, "intrinsic_charge_e": -0.29}, {"ligand": "Cl", "count": 1, "distances_Å": {"Al–Cl": [2.139]}, "summed_bond_order": 0.91, "intrinsic_charge_e": -0.42}], "centre's_charge_e": {"intrinsic": 0.71, "Bader": 1.7}, "atoms_Å": "Al 0.000 0.000 0.000; C -0.613 -0.219 3.143; H -1.154 0.597 3.635; H 0.119 -0.617 3.854; H -1.331 -1.011 2.936; N -0.002 0.188 1.912; C 0.920 1.137 1.820; C 1.436 1.902 2.988; H 2.109 2.700 2.683; H 1.973 1.227 3.659; H 0.606 2.328 3.554; N 1.298 1.306 0.561; C 2.278 2.255 0.117; H 2.002 3.288 0.352; H 3.267 2.057 0.544; H 2.371 2.180 -0.965; Cl 0.878 -1.830 -0.678"}}, {"species": "Cl", "spin_in_ωB97M-V": "doublet"}, {"species": "AlCl2", "spin_in_ωB97M-V": "doublet", "in_PBE0-D3(BJ)": {"ligands": [{"ligand": "Cl", "count": 2, "distances_Å": {"Al–Cl": [2.101]}, "summed_bond_order": 1.0, "intrinsic_charge_e": -0.36}], "centre's_charge_e": {"intrinsic": 0.72, "Bader": 1.63}, "atoms_Å": "Al 0.000 0.000 0.000; Cl 0.982 0.994 1.569; Cl 0.280 -2.070 -0.223"}}, {"species": "Me-amd", "spin_in_ωB97M-V": "doublet", "in_PBE0-D3(BJ)": {"bond_lengths_Å": {"C–H": [1.09, 1.1], "C–N": [1.32, 1.33, 1.43], "C–C": [1.5]}, "atoms_Å": "C 0.000 0.000 0.000; H -0.305 0.853 -0.605; H 0.643 0.364 0.812; H -0.892 -0.425 0.479; N 0.674 -0.959 -0.820; C 1.104 -2.068 -0.248; C 0.920 -2.362 1.213; H -0.140 -2.379 1.479; H 1.360 -3.327 1.449; H 1.391 -1.594 1.831; N 1.739 -3.004 -0.951; C 1.951 -2.793 -2.351; H 1.500 -3.632 -2.890; H 1.565 -1.849 -2.737; H 3.027 -2.865 -2.543"}}, {"species": "Al(CH3NC(CH3)NCH2)Cl2", "spin_in_ωB97M-V": "doublet", "in_PBE0-D3(BJ)": {"ligands": [{"ligand": "CH3NC(CH3)NCH2", "count": 1, "distances_Å": {"Al–N": [1.886, 1.925]}, "summed_bond_order": 0.95, "intrinsic_charge_e": -0.3}, {"ligand": "Cl", "count": 2, "distances_Å": {"Al–Cl": [2.103]}, "summed_bond_order": 0.9, "intrinsic_charge_e": -0.4}], "centre's_charge_e": {"intrinsic": 1.09, "Bader": 2.46}, "atoms_Å": "Al 0.000 0.000 0.000; C -0.782 -0.648 2.940; H 0.201 -0.524 3.366; H -1.623 -0.920 3.563; N -0.929 -0.457 1.623; C -2.067 -0.564 0.917; C -3.370 -0.925 1.519; H -3.299 -1.899 2.009; H -4.160 -0.962 0.773; H -3.642 -0.196 2.287; N -1.825 -0.300 -0.370; C -2.822 -0.326 -1.400; H -2.356 -0.067 -2.349; H -3.272 -1.317 -1.512; H -3.623 0.397 -1.217; Cl 1.339 -1.461 -0.702; Cl 0.653 1.995 -0.122"}}, {"species": "H", "spin_in_ωB97M-V": "doublet"}, {"species": "Al(CH3)Cl2", "spin_in_ωB97M-V": "singlet", "in_PBE0-D3(BJ)": {"ligands": [{"ligand": "CH3", "count": 1, "distances_Å": {"Al–C": [1.927]}, "summed_bond_order": 0.84, "intrinsic_charge_e": -0.35}, {"ligand": "Cl", "count": 2, "distances_Å": {"Al–Cl": [2.09]}, "summed_bond_order": 0.95, "intrinsic_charge_e": -0.37}], "centre's_charge_e": {"intrinsic": 1.09, "Bader": 2.35}, "atoms_Å": "Al 0.000 0.000 0.000; C -1.250 -0.469 1.389; H -1.910 -1.269 1.043; H -1.883 0.382 1.645; H -0.740 -0.816 2.289; Cl -0.608 1.071 -1.688; Cl 2.016 -0.542 0.087"}}, {"species": "CH3NCNCH3", "spin_in_ωB97M-V": "singlet", "in_PBE0-D3(BJ)": {"bond_lengths_Å": {"C–H": [1.09], "C–N": [1.21, 1.44]}, "atoms_Å": "C 0.000 0.000 0.000; H 0.836 -0.101 0.694; H -0.119 1.063 -0.217; H -0.908 -0.365 0.488; N 0.309 -0.707 -1.219; C -0.330 -1.608 -1.723; N -0.828 -2.584 -2.246; C -1.833 -2.596 -3.281; H -2.715 -3.130 -2.923; H -1.450 -3.139 -4.146; H -2.132 -1.594 -3.599"}}], "relaxed_again_in_plane_waves": {"method": "From the same search, relaxed in rev-vdW-DF2 with the spin held, and with vibrations by finite differences. Its entropy is harmonic, at 1 bar, with softer modes raised to 50 cm⁻¹.", "species": [{"species": "Al(Me-amd)Cl2", "in_rev-vdW-DF2": {"spin": "singlet", "entropy_at_298_K_J_per_mol_K": 484, "wavenumbers_cm⁻¹_(imaginary_as_negative)": "39 41 51 63 87 123 125 132 219 230 231 280 336 350 532 535 579 596 598 806 944 1012 1072 1087 1106 1130 1145 1271 1351 1391 1407 1423 1427 1446 1449 1452 1452 1497 1524 2906 2913 2949 2958 2958 3012 3031 3033 3064"}}]}, "notes_on_the_results": {"doubts": ["Our DFT code warned of Me-amd in CCSD(T) (reference not lowest), so that method's value is less sure."]}, "run_times": ["search over shapes, conformers and spins, with the learned potential OrbMol-v2, 7 runs (3 to 18 atoms): 19 to 123 s each on 4 vCPUs (AMD EPYC, Intel Xeon).", "rev-vdW-DF2 relaxations and vibrations in plane waves, in our DFT code (18 atoms): 1,223 s on 8 vCPUs (AMD EPYC).", "single points in four functionals in plane waves, in our DFT code, 11 runs (1 to 18 atoms): 64 to 361 s each on 8 vCPUs (AMD EPYC).", "PBE0-D3(BJ) relaxations and vibrations, in our DFT code, 3 runs (17 to 18 atoms): 120 to 298 s each on 8 vCPUs (AMD EPYC).", "single points in four functionals, with PBE0's charges and bond orders, in our DFT code, 4 runs (17 to 18 atoms): 65 to 104 s each on 8 vCPUs (AMD EPYC).", "survey of the ways to fall apart, with the learned potential OrbMol-v2 (18 atoms): 71 s on 4 vCPUs (AMD EPYC).", "CCSD(T) in a triple-zeta basis, and MP2 in a quadruple-zeta one, in our DFT code, 4 runs (15 to 18 atoms): 310 to 673 s each on 16 vCPUs (AMD EPYC, Intel Xeon).", "CCSD(T) in a triple-zeta basis, and MP2 in a quadruple-zeta one, in our DFT code, in which at least one calculation stopped for want of memory, 2 runs (17 atoms): 92 to 146 s each on 16 vCPUs (AMD EPYC).", "CCSD(T) in a triple-zeta basis, and MP2 in a quadruple-zeta one, in our DFT code, 2 runs (17 atoms): 605 to 1,076 s each on 32 vCPUs (AMD EPYC).", "PBE0-D3(BJ) relaxations and vibrations, in our DFT code, 6 runs (1 to 15 atoms): 3 to 68 s each on 4 vCPUs (AMD EPYC).", "single points in four functionals, with PBE0's charges and bond orders, in our DFT code, 6 runs (1 to 15 atoms): 4 to 64 s each on 4 vCPUs (AMD EPYC).", "CCSD(T) in a triple-zeta basis, and MP2 in a quadruple-zeta one, in our DFT code, 3 runs (1 to 3 atoms): 2 to 10 s each on 4 vCPUs (AMD EPYC).", "search for a saddle point, with the learned potential OrbMol-v2, 3 runs (18 atoms): 217 to 288 s each on 4 vCPUs (Intel Xeon).", "CCSD(T) in a triple-zeta basis, and MP2 in a quadruple-zeta one, in our DFT code, 2 runs (7 to 11 atoms): 12 to 32 s each on 8 vCPUs (AMD EPYC).", "PBE0-D3(BJ) saddle search and vibrations, in our DFT code (18 atoms): 89 s on 8 vCPUs (AMD EPYC)."]}